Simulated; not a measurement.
{"material": "amorphous B₀.₆Ti₀.₄O₁.₇ on GaAs", "family": "amorphous insulators on silicon, germanium and other cubic channels", "design": {"channel": "GaAs", "host": "B", "guest": "Ti", "share": 0.4, "nitrogen": 0}, "what": "one periodic stack of amorphous B₀.₆Ti₀.₄O₁.₇ and GaAs(001), with two interfaces", "formula": "Ga48Ti23As40B34O109", "method": "A stack is periodic, with two abrupt interfaces on GaAs(001), and has no native oxide, interlayer, hydrogen or fixed charge. Both of the channel's faces end in Ga. The insulator has just enough extra anions to take the electrons of the faces' cut bonds. The insulator was melted and quenched between the faces by the learned potential PET-MAD, with every mass set to 25 u, under restraints that keep the channel whole, its back bonds free of anions, the anions apart and the film unpolarised. Then r²SCAN relaxed it for up to about eight steps at one k-point, with the channel's inner planes held, and lined up the two sides by the potentials at their atoms. The insulator's edges are medians over 6 cells of the glass alone, which PET-MAD quenched and r²SCAN relaxed. They are from PBE0 with 1/ε∞ of exact exchange, in one snapshot of PET-MAD's zero-point and 300 K vibrations. The channel's edges are HSE06's at r²SCAN's lattice, with the valence edge raised as spin–orbit coupling raises r²SCAN's. The code is our DFT code, but for the channel's lattice and spin–orbit shift and the glass's ε∞, which are VASP's.", "check_against_measurements": {"summary": "This method failed its check, against internal photoemission from one group on 12 channels and photoemission from seven groups on silicon. Between channels, a change in the insulator's conduction edge over the channel's valence edge was 0.68 eV off (root mean square), where 0.5 was allowed and predicting no change gives 0.70. A change of insulator was 0.69 eV off for electrons, against 0.64, and 0.87 for holes, against 0.92. Without silica, both were about twice as far off as predicting no change. Against internal photoemission, the conduction edges of insulators other than silica lay 0.5 eV too low on silicon, on average, and 0.5 eV too high on germanium. Barriers for holes were 0.7 eV too high on average, and Al₂O₃'s and HfO₂'s on silicon 0.9 to 2.3 eV too high. Nine of the alloy channels weren't compared, SiGe among them. The channel's gap, which the barrier for electrons subtracts, is unchecked, as are the density, the permittivity and the bonds.", "properties": {}}, "caveats": ["The potential feels no long-range field, and it sets where the ions near the interface end up, and so the interface's dipole. Melting eight pairs again in r²SCAN moved their mean barriers by up to 0.7 eV, and the standard errors leave that out.", "A stack has a gap if r²SCAN gives it over 0.3 eV at its one k-point. The others are averaged in, and the mean is unsound if they are the majority.", "By our own rule, a cell is partly crystallised if its cations' strongest Bragg peak is over half a perfect crystal's. Glassy ones have 0.15 to 0.4 of it, and some lie between.", "The hybrid's gaps of these glasses can miss those of real films by about 2 eV either way. Silica's is 9.9 eV against a measured 8.9 (Afanas'ev and Stesmans, 2000)."], "this_stack": {"electron_barrier_ev": 1.564, "hole_barrier_ev": 3.731, "r2scan_gap_at_one_k_point_ev": 1.452}, "mean_of_all_stacks": {"electron_barrier_ev": 1.27, "hole_barrier_ev": 4.026, "percent_with_a_gap": 90.0}, "partly_crystallised": false, "strongest_bragg_peak_of_the_cations": 0.129, "mean_atom_of_the_channel_faces": {"bonds_to_insulator_anions": 2.0, "bonds_to_insulator_cations": 0.188, "bonds_along_the_face": 0.0, "share_with_under_four_bonds": 0.0}, "largest_force_left_ev_angstrom": 0.264, "quench_ps": 14.1, "structure_from_learned_potential": {"lattice_angstrom": [[11.336, 0.0, 0.0], [0.0, 11.336, 0.0], [0.0, 0.0, 34.888]], "sites_fractional": [["Ga", 0.0188, 0.0188, 0.4071], ["Ga", 0.2396, 0.2394, 0.4038], ["Ga", 0.0187, 0.5259, 0.4031], ["Ga", 0.223, 0.7345, 0.4074], ["Ga", 0.5145, 0.0117, 0.4084], ["Ga", 0.7197, 0.2301, 0.4079], ["Ga", 0.5439, 0.5362, 0.4095], ["Ga", 0.7328, 0.7463, 0.3989], ["As", 0.1213, 0.3749, 0.3657], ["As", 0.3747, 0.1208, 0.3666], ["As", 0.1202, 0.8751, 0.3654], ["As", 0.3753, 0.624, 0.3702], ["As", 0.6261, 0.3794, 0.3671], ["As", 0.8724, 0.1273, 0.3692], ["As", 0.6162, 0.8824, 0.3625], ["As", 0.8748, 0.6268, 0.3627], ["Ga", 0.9957, 0.2503, 0.3256], ["Ga", 0.2503, 0.9985, 0.3252], ["Ga", 0.9973, 0.7516, 0.3238], ["Ga", 0.2541, 0.5009, 0.3265], ["Ga", 0.4992, 0.2525, 0.3264], ["Ga", 0.7513, 0.9997, 0.3254], ["Ga", 0.493, 0.7493, 0.3259], ["Ga", 0.7515, 0.4971, 0.3247], ["As", 0.125, 0.125, 0.2843], ["As", 0.375, 0.375, 0.2843], ["As", 0.125, 0.625, 0.2843], ["As", 0.375, 0.875, 0.2843], ["As", 0.625, 0.125, 0.2843], ["As", 0.875, 0.375, 0.2843], ["As", 0.625, 0.625, 0.2843], ["As", 0.875, 0.875, 0.2843], ["Ga", 0.0, 0.0, 0.2437], ["Ga", 0.25, 0.25, 0.2437], ["Ga", 0.0, 0.5, 0.2437], ["Ga", 0.25, 0.75, 0.2437], ["Ga", 0.5, 0.0, 0.2437], ["Ga", 0.75, 0.25, 0.2437], ["Ga", 0.5, 0.5, 0.2437], ["Ga", 0.75, 0.75, 0.2437], ["As", 0.125, 0.375, 0.2031], ["As", 0.375, 0.125, 0.2031], ["As", 0.125, 0.875, 0.2031], ["As", 0.375, 0.625, 0.2031], ["As", 0.625, 0.375, 0.2031], ["As", 0.875, 0.125, 0.2031], ["As", 0.625, 0.875, 0.2031], ["As", 0.875, 0.625, 0.2031], ["Ga", 0.0, 0.25, 0.1625], ["Ga", 0.25, 0.0, 0.1625], ["Ga", 0.0, 0.75, 0.1625], ["Ga", 0.25, 0.5, 0.1625], ["Ga", 0.5, 0.25, 0.1625], ["Ga", 0.75, 0.0, 0.1625], ["Ga", 0.5, 0.75, 0.1625], ["Ga", 0.75, 0.5, 0.1625], ["As", 0.125, 0.125, 0.1219], ["As", 0.375, 0.375, 0.1219], ["As", 0.125, 0.625, 0.1219], ["As", 0.375, 0.875, 0.1219], ["As", 0.625, 0.125, 0.1219], ["As", 0.875, 0.375, 0.1219], ["As", 0.625, 0.625, 0.1219], ["As", 0.875, 0.875, 0.1219], ["Ga", 0.0052, 0.994, 0.0831], ["Ga", 0.2529, 0.2475, 0.0807], ["Ga", 0.0014, 0.5003, 0.0809], ["Ga", 0.2504, 0.7507, 0.0805], ["Ga", 0.5007, 0.9978, 0.0796], ["Ga", 0.7534, 0.247, 0.0819], ["Ga", 0.5051, 0.4967, 0.0832], ["Ga", 0.7477, 0.7539, 0.0821], ["As", 0.1298, 0.374, 0.0395], ["As", 0.379, 0.1252, 0.0384], ["As", 0.1245, 0.8767, 0.0399], ["As", 0.3831, 0.6211, 0.0429], ["As", 0.6349, 0.3787, 0.0437], ["As", 0.8806, 0.1152, 0.0435], ["As", 0.6284, 0.8746, 0.0377], ["As", 0.8779, 0.634, 0.0447], ["Ga", 0.0123, 0.2309, 0.0042], ["Ga", 0.233, 0.0164, 0.9994], ["Ga", 0.9867, 0.7583, 0.0003], ["Ga", 0.2933, 0.4673, 0.0045], ["Ga", 0.5129, 0.2584, 0.0031], ["Ga", 0.7882, 0.9713, 0.0007], ["Ga", 0.5282, 0.7171, 0.0015], ["Ga", 0.7478, 0.5213, 0.0048], ["O", 0.2672, 0.5264, 0.7092], ["O", 0.7196, 0.6208, 0.8772], ["O", 0.8541, 0.9721, 0.5877], ["O", 0.4397, 0.2489, 0.6142], ["O", 0.6045, 0.1294, 0.4292], ["O", 0.207, 0.7325, 0.8229], ["O", 0.6148, 0.5993, 0.8178], ["O", 0.7226, 0.1781, 0.7259], ["O", 0.4026, 0.3609, 0.9813], ["O", 0.4984, 0.2494, 0.4937], ["O", 0.8034, 0.3836, 0.6547], ["B", 0.1315, 0.1847, 0.9382], ["B", 0.373, 0.9927, 0.6525], ["O", 0.1771, 0.5259, 0.6319], ["O", 0.1017, 0.0538, 0.4964], ["B", 0.1346, 0.874, 0.7398], ["Ti", 0.8775, 0.6436, 0.8516], ["B", 0.5028, 0.3245, 0.6365], ["B", 0.9727, 0.0812, 0.9014], ["B", 0.0971, 0.7931, 0.5366], ["Ti", 0.6439, 0.3132, 0.7139], ["O", 0.1472, 0.1174, 0.7154], ["B", 0.0361, 0.956, 0.4929], ["O", 0.2401, 0.7281, 0.9089], ["O", 0.1158, 0.6338, 0.4307], ["Ti", 0.1487, 0.47, 0.68], ["O", 0.0729, 0.4287, 0.516], ["B", 0.9872, 0.8574, 0.8843], ["O", 0.1398, 0.7046, 0.5131], ["B", 0.8556, 0.3621, 0.9546], ["B", 0.4819, 0.7801, 0.5213], ["O", 0.7843, 0.909, 0.7507], ["O", 0.1268, 0.1323, 0.9754], ["Ti", 0.5936, 0.6525, 0.9226], ["O", 0.6901, 0.7822, 0.9336], ["O", 0.6231, 0.2016, 0.9699], ["Ti", 0.3081, 0.8396, 0.8016], ["O", 0.4659, 0.262, 0.9089], ["B", 0.5181, 0.1801, 0.8862], ["O", 0.0772, 0.8479, 0.8594], ["O", 0.49, 0.0311, 0.5226], ["Ti", 0.5304, 0.6447, 0.7751], ["O", 0.0896, 0.4628, 0.9121], ["O", 0.2837, 0.4162, 0.8912], ["O", 0.344, 0.9685, 0.8298], ["O", 0.8727, 0.1389, 0.8932], ["O", 0.2895, 0.1156, 0.4805], ["O", 0.6176, 0.7232, 0.7406], ["O", 0.8874, 0.0075, 0.8196], ["O", 0.9623, 0.3115, 0.6192], ["Ti", 0.3032, 0.6486, 0.5247], ["O", 0.6374, 0.6528, 0.4256], ["O", 0.0255, 0.8815, 0.5231], ["Ti", 0.7301, 0.1893, 0.9327], ["O", 0.9146, 0.7397, 0.4709], ["Ti", 0.6467, 0.8746, 0.7265], ["O", 0.5488, 0.9882, 0.744], ["B", 0.5868, 0.965, 0.5121], ["Ti", 0.8388, 0.5003, 0.688], ["O", 0.8671, 0.4598, 0.9762], ["O", 0.3384, 0.1275, 0.5711], ["O", 0.9675, 0.9581, 0.9058], ["O", 0.9479, 0.4959, 0.4495], ["O", 0.0567, 0.9636, 0.6063], ["B", 0.1185, 0.8618, 0.6059], ["O", 0.9164, 0.2584, 0.9629], ["O", 0.247, 0.5457, 0.5685], ["O", 0.7358, 0.9518, 0.8759], ["O", 0.7659, 0.3158, 0.5925], ["O", 0.8082, 0.789, 0.6189], ["O", 0.4626, 0.5727, 0.6872], ["B", 0.6189, 0.6371, 0.8543], ["O", 0.9176, 0.5576, 0.5233], ["Ti", 0.8955, 0.8846, 0.7862], ["B", 0.205, 0.8714, 0.6726], ["O", 0.0347, 0.8725, 0.7621], ["Ti", 0.4952, 0.5893, 0.637], ["B", 0.2582, 0.5736, 0.6078], ["O", 0.1765, 0.3088, 0.6797], ["O", 0.0663, 0.67, 0.9652], ["O", 0.6277, 0.6786, 0.6283], ["O", 0.7615, 0.0275, 0.9514], ["O", 0.8138, 0.2631, 0.8323], ["O", 0.6639, 0.9409, 0.6099], ["B", 0.5977, 0.9317, 0.6424], ["Ti", 0.7916, 0.8897, 0.9198], ["O", 0.1261, 0.8536, 0.7013], ["O", 0.1882, 0.2888, 0.9345], ["O", 0.2773, 0.5312, 0.9567], ["O", 0.0004, 0.4971, 0.6967], ["B", 0.4049, 0.0046, 0.8612], ["O", 0.9774, 0.138, 0.5817], ["O", 0.5814, 0.8449, 0.5206], ["O", 0.6339, 0.6091, 0.9807], ["B", 0.1783, 0.0984, 0.4693], ["O", 0.4532, 0.1146, 0.8613], ["Ti", 0.3985, 0.3821, 0.4764], ["Ti", 0.0018, 0.6082, 0.4797], ["B", 0.7429, 0.7028, 0.6374], ["O", 0.7646, 0.2573, 0.4576], ["O", 0.5451, 0.2694, 0.7526], ["O", 0.7107, 0.2448, 0.5321], ["B", 0.3851, 0.5457, 0.7162], ["O", 0.3141, 0.9205, 0.6775], ["B", 0.8993, 0.8388, 0.4508], ["Ti", 0.3515, 0.8298, 0.9264], ["O", 0.2701, 0.8439, 0.4427], ["O", 0.042, 0.6409, 0.8537], ["O", 0.7345, 0.4485, 0.7239], ["O", 0.4282, 0.5403, 0.7526], ["O", 0.1327, 0.7898, 0.5739], ["B", 0.953, 0.4443, 0.5269], ["O", 0.6395, 0.1655, 0.8885], ["O", 0.66, 0.0952, 0.8103], ["O", 0.1262, 0.2898, 0.5794], ["Ti", 0.6153, 0.1258, 0.7616], ["O", 0.3164, 0.5298, 0.4956], ["B", 0.022, 0.244, 0.5927], ["B", 0.1635, 0.2081, 0.6972], ["O", 0.2906, 0.9221, 0.9623], ["B", 0.1817, 0.3871, 0.9095], ["Ti", 0.7722, 0.0854, 0.8468], ["O", 0.5284, 0.6881, 0.875], ["B", 0.7874, 0.3038, 0.5537], ["O", 0.6821, 0.0204, 0.4975], ["O", 0.5104, 0.4623, 0.4544], ["O", 0.0791, 0.1337, 0.9076], ["O", 0.8835, 0.8594, 0.9775], ["O", 0.5103, 0.4389, 0.6228], ["O", 0.1777, 0.8258, 0.6371], ["O", 0.8923, 0.35, 0.5396], ["O", 0.9797, 0.937, 0.4577], ["Ti", 0.6574, 0.1823, 0.4859], ["Ti", 0.3874, 0.1518, 0.5215], ["O", 0.5241, 0.5006, 0.9219], ["Ti", 0.4068, 0.4007, 0.9264], ["O", 0.4528, 0.6887, 0.5448], ["O", 0.4139, 0.9329, 0.8927], ["O", 0.2421, 0.881, 0.757], ["O", 0.7711, 0.347, 0.9272], ["O", 0.7994, 0.6377, 0.6651], ["Ti", 0.1949, 0.3927, 0.5473], ["B", 0.3745, 0.8588, 0.4603], ["O", 0.8674, 0.4778, 0.8365], ["B", 0.8439, 0.3356, 0.6213], ["O", 0.8252, 0.8606, 0.4226], ["O", 0.5544, 0.2957, 0.6703], ["O", 0.3185, 0.0901, 0.6376], ["O", 0.4684, 0.7395, 0.9513], ["O", 0.3521, 0.6386, 0.6187], ["B", 0.1103, 0.7369, 0.845], ["B", 0.8402, 0.3695, 0.8346], ["O", 0.859, 0.7427, 0.8135], ["O", 0.3135, 0.3177, 0.5251], ["O", 0.4671, 0.9232, 0.4495], ["O", 0.4418, 0.7598, 0.7936], ["B", 0.3676, 0.1546, 0.6077], ["O", 0.4858, 0.9726, 0.641], ["O", 0.3833, 0.7976, 0.4964], ["Ti", 0.1578, 0.6042, 0.9308], ["O", 0.9034, 0.7734, 0.892], ["B", 0.9621, 0.0219, 0.5914], ["B", 0.7761, 0.8977, 0.6055], ["O", 0.1385, 0.1222, 0.4321], ["O", 0.3041, 0.3326, 0.4402], ["O", 0.6483, 0.8881, 0.675]]}, "structure_after_r2scan": {"lattice_angstrom": [[11.336, 0.0, 0.0], [0.0, 11.336, 0.0], [0.0, 0.0, 34.888]], "sites_fractional": [["Ga", 0.0209, 0.011, 0.407], ["Ga", 0.2433, 0.2314, 0.4034], ["Ga", 0.021, 0.5189, 0.401], ["Ga", 0.2242, 0.7307, 0.4064], ["Ga", 0.5155, 0.0008, 0.4068], ["Ga", 0.7203, 0.2209, 0.4069], ["Ga", 0.5465, 0.534, 0.4081], ["Ga", 0.7375, 0.7433, 0.3979], ["As", 0.1256, 0.3688, 0.3654], ["As", 0.3771, 0.115, 0.366], ["As", 0.121, 0.8709, 0.3648], ["As", 0.3769, 0.6216, 0.3701], ["As", 0.6269, 0.3742, 0.3672], ["As", 0.8759, 0.1235, 0.369], ["As", 0.6206, 0.8778, 0.3611], ["As", 0.8768, 0.6218, 0.3622], ["Ga", 0.9961, 0.2487, 0.3253], ["Ga", 0.2494, 0.9969, 0.3249], ["Ga", 0.9965, 0.7496, 0.3235], ["Ga", 0.2546, 0.4999, 0.3264], ["Ga", 0.4987, 0.2505, 0.3262], ["Ga", 0.7528, 0.9999, 0.3249], ["Ga", 0.4929, 0.7471, 0.3254], ["Ga", 0.7498, 0.4945, 0.3246], ["As", 0.125, 0.125, 0.2843], ["As", 0.375, 0.375, 0.2843], ["As", 0.125, 0.625, 0.2843], ["As", 0.375, 0.875, 0.2843], ["As", 0.625, 0.125, 0.2843], ["As", 0.875, 0.375, 0.2843], ["As", 0.625, 0.625, 0.2843], ["As", 0.875, 0.875, 0.2843], ["Ga", 0.0, 0.0, 0.2437], ["Ga", 0.25, 0.25, 0.2437], ["Ga", 0.0, 0.5, 0.2437], ["Ga", 0.25, 0.75, 0.2437], ["Ga", 0.5, 0.0, 0.2437], ["Ga", 0.75, 0.25, 0.2437], ["Ga", 0.5, 0.5, 0.2437], ["Ga", 0.75, 0.75, 0.2437], ["As", 0.125, 0.375, 0.2031], ["As", 0.375, 0.125, 0.2031], ["As", 0.125, 0.875, 0.2031], ["As", 0.375, 0.625, 0.2031], ["As", 0.625, 0.375, 0.2031], ["As", 0.875, 0.125, 0.2031], ["As", 0.625, 0.875, 0.2031], ["As", 0.875, 0.625, 0.2031], ["Ga", 0.0, 0.25, 0.1625], ["Ga", 0.25, 0.0, 0.1625], ["Ga", 0.0, 0.75, 0.1625], ["Ga", 0.25, 0.5, 0.1625], ["Ga", 0.5, 0.25, 0.1625], ["Ga", 0.75, 0.0, 0.1625], ["Ga", 0.5, 0.75, 0.1625], ["Ga", 0.75, 0.5, 0.1625], ["As", 0.125, 0.125, 0.1219], ["As", 0.375, 0.375, 0.1219], ["As", 0.125, 0.625, 0.1219], ["As", 0.375, 0.875, 0.1219], ["As", 0.625, 0.125, 0.1219], ["As", 0.875, 0.375, 0.1219], ["As", 0.625, 0.625, 0.1219], ["As", 0.875, 0.875, 0.1219], ["Ga", 0.0016, 0.9965, 0.0824], ["Ga", 0.2483, 0.2512, 0.0805], ["Ga", 0.9978, 0.5033, 0.0806], ["Ga", 0.2461, 0.7544, 0.0804], ["Ga", 0.4963, 0.0021, 0.0796], ["Ga", 0.7486, 0.2509, 0.0814], ["Ga", 0.5015, 0.4999, 0.0826], ["Ga", 0.7455, 0.757, 0.0818], ["As", 0.1234, 0.3776, 0.0388], ["As", 0.3712, 0.1279, 0.0376], ["As", 0.1173, 0.8759, 0.038], ["As", 0.3756, 0.6242, 0.0421], ["As", 0.6295, 0.3829, 0.0418], ["As", 0.8733, 0.1165, 0.0428], ["As", 0.6238, 0.8794, 0.0375], ["As", 0.8741, 0.6375, 0.0432], ["Ga", 0.001, 0.2368, 0.0042], ["Ga", 0.221, 0.0223, 0.9991], ["Ga", 0.9768, 0.761, 0.9966], ["Ga", 0.2792, 0.4778, 0.0023], ["Ga", 0.4982, 0.2666, 0.0023], ["Ga", 0.7796, 0.9757, 0.999], ["Ga", 0.519, 0.7252, 0.0025], ["Ga", 0.7392, 0.5293, 0.0033], ["O", 0.2628, 0.5293, 0.7102], ["O", 0.7561, 0.6239, 0.868], ["O", 0.8398, 0.9913, 0.5915], ["O", 0.4622, 0.2733, 0.6027], ["O", 0.6072, 0.1172, 0.4276], ["O", 0.2138, 0.7568, 0.831], ["O", 0.6322, 0.6115, 0.8124], ["O", 0.728, 0.1823, 0.7246], ["O", 0.3905, 0.3716, 0.9802], ["O", 0.5134, 0.2423, 0.4915], ["O", 0.8265, 0.3614, 0.6517], ["B", 0.1256, 0.1925, 0.9389], ["B", 0.3794, 0.9979, 0.6507], ["O", 0.1861, 0.4963, 0.6315], ["O", 0.1313, 0.023, 0.4947], ["B", 0.1368, 0.8816, 0.7378], ["Ti", 0.909, 0.6545, 0.8529], ["B", 0.528, 0.3335, 0.6292], ["B", 0.9595, 0.0991, 0.9033], ["B", 0.109, 0.7746, 0.5352], ["Ti", 0.653, 0.3132, 0.7069], ["O", 0.1293, 0.1115, 0.7249], ["B", 0.0521, 0.9358, 0.4919], ["O", 0.2367, 0.7339, 0.9011], ["O", 0.1165, 0.6278, 0.4291], ["Ti", 0.1507, 0.4616, 0.6815], ["O", 0.0868, 0.3908, 0.5148], ["B", 0.9914, 0.8766, 0.89], ["O", 0.15, 0.6874, 0.5112], ["B", 0.8415, 0.3671, 0.9556], ["B", 0.4904, 0.7643, 0.5186], ["O", 0.7857, 0.9049, 0.7543], ["O", 0.1173, 0.1401, 0.9754], ["Ti", 0.5698, 0.6659, 0.9247], ["O", 0.6799, 0.7874, 0.9283], ["O", 0.5992, 0.2015, 0.9678], ["Ti", 0.3038, 0.8495, 0.8023], ["O", 0.4525, 0.2804, 0.9061], ["B", 0.5061, 0.1955, 0.885], ["O", 0.0962, 0.8687, 0.8734], ["O", 0.5177, 0.0223, 0.5133], ["Ti", 0.5266, 0.6631, 0.7763], ["O", 0.0651, 0.4514, 0.9154], ["O", 0.2589, 0.4327, 0.8901], ["O", 0.3322, 0.9898, 0.8256], ["O", 0.8605, 0.1565, 0.8933], ["O", 0.31, 0.1006, 0.4757], ["O", 0.5992, 0.7392, 0.7374], ["O", 0.8881, 0.0208, 0.8199], ["O", 0.9767, 0.2662, 0.6183], ["Ti", 0.3107, 0.6312, 0.5255], ["O", 0.6407, 0.6499, 0.4241], ["O", 0.0361, 0.8621, 0.5223], ["Ti", 0.7117, 0.1953, 0.9326], ["O", 0.9141, 0.7287, 0.4694], ["Ti", 0.6495, 0.8871, 0.7278], ["O", 0.5528, 0.0031, 0.7443], ["B", 0.6082, 0.9432, 0.5057], ["Ti", 0.8442, 0.4946, 0.6795], ["O", 0.8595, 0.4681, 0.9751], ["O", 0.3805, 0.1135, 0.5687], ["O", 0.9537, 0.9781, 0.9092], ["O", 0.9539, 0.4841, 0.4477], ["O", 0.0238, 0.9038, 0.6056], ["B", 0.119, 0.8331, 0.6048], ["O", 0.9016, 0.2629, 0.9638], ["O", 0.2548, 0.522, 0.568], ["O", 0.7299, 0.9678, 0.8733], ["O", 0.7837, 0.2881, 0.5904], ["O", 0.7977, 0.7965, 0.6148], ["O", 0.4601, 0.5581, 0.6882], ["B", 0.6488, 0.6387, 0.8501], ["O", 0.9433, 0.5346, 0.5216], ["Ti", 0.9066, 0.896, 0.7877], ["B", 0.1965, 0.8811, 0.6694], ["O", 0.039, 0.8961, 0.7604], ["Ti", 0.4972, 0.5916, 0.6391], ["B", 0.264, 0.5491, 0.6074], ["O", 0.1676, 0.301, 0.6893], ["O", 0.0523, 0.68, 0.958], ["O", 0.6167, 0.6981, 0.6314], ["O", 0.7464, 0.0326, 0.95], ["O", 0.8311, 0.2827, 0.831], ["O", 0.6467, 0.9441, 0.6104], ["B", 0.5923, 0.9242, 0.6448], ["Ti", 0.7817, 0.8981, 0.9173], ["O", 0.1232, 0.8597, 0.6992], ["O", 0.1915, 0.2914, 0.9341], ["O", 0.2594, 0.5403, 0.9543], ["O", 0.0025, 0.5041, 0.6927], ["B", 0.3916, 0.0187, 0.8581], ["O", 0.02, 0.0951, 0.5807], ["O", 0.5914, 0.8268, 0.5167], ["O", 0.6244, 0.62, 0.9789], ["B", 0.1974, 0.0778, 0.4668], ["O", 0.4405, 0.1271, 0.8609], ["Ti", 0.4097, 0.3719, 0.4748], ["Ti", 0.0067, 0.5995, 0.4767], ["B", 0.7371, 0.7061, 0.6325], ["O", 0.7698, 0.2393, 0.4567], ["O", 0.5471, 0.2836, 0.7443], ["O", 0.7237, 0.2118, 0.5309], ["B", 0.3807, 0.5496, 0.718], ["O", 0.2793, 0.9671, 0.6699], ["B", 0.9046, 0.8301, 0.4499], ["Ti", 0.3368, 0.8454, 0.9239], ["O", 0.2708, 0.8365, 0.443], ["O", 0.0705, 0.6536, 0.8717], ["O", 0.7378, 0.4531, 0.715], ["O", 0.4189, 0.5622, 0.7545], ["O", 0.1501, 0.7697, 0.5721], ["B", 0.9688, 0.4181, 0.5242], ["O", 0.6269, 0.18, 0.8869], ["O", 0.6632, 0.1258, 0.8088], ["O", 0.1449, 0.2627, 0.5795], ["Ti", 0.6154, 0.1434, 0.7603], ["O", 0.3239, 0.5139, 0.4959], ["B", 0.0446, 0.2065, 0.5921], ["B", 0.1483, 0.2033, 0.7078], ["O", 0.2688, 0.9384, 0.9572], ["B", 0.1651, 0.3884, 0.91], ["Ti", 0.7731, 0.1015, 0.8464], ["O", 0.5586, 0.6799, 0.8726], ["B", 0.7999, 0.2762, 0.5512], ["O", 0.7073, 0.9914, 0.4911], ["O", 0.5155, 0.4599, 0.4533], ["O", 0.0656, 0.1533, 0.9081], ["O", 0.8713, 0.8628, 0.9749], ["O", 0.5438, 0.4524, 0.6214], ["O", 0.1853, 0.8146, 0.6362], ["O", 0.8985, 0.3291, 0.5356], ["O", 0.9879, 0.9249, 0.4579], ["Ti", 0.6675, 0.1566, 0.4843], ["Ti", 0.4087, 0.1384, 0.517], ["O", 0.4964, 0.5182, 0.9215], ["Ti", 0.3846, 0.4125, 0.9257], ["O", 0.4615, 0.6756, 0.5434], ["O", 0.3998, 0.9372, 0.8876], ["O", 0.2447, 0.8705, 0.7544], ["O", 0.7509, 0.353, 0.9302], ["O", 0.8016, 0.6218, 0.6514], ["Ti", 0.2072, 0.3668, 0.5466], ["B", 0.3791, 0.8441, 0.4589], ["O", 0.9176, 0.4873, 0.8345], ["B", 0.8622, 0.3033, 0.6192], ["O", 0.8355, 0.8559, 0.4206], ["O", 0.5743, 0.2866, 0.6615], ["O", 0.3863, 0.1102, 0.6369], ["O", 0.4528, 0.7575, 0.9509], ["O", 0.3525, 0.6216, 0.6181], ["B", 0.1527, 0.7546, 0.8664], ["B", 0.8729, 0.3842, 0.8336], ["O", 0.9022, 0.7498, 0.8132], ["O", 0.3234, 0.2956, 0.5222], ["O", 0.4733, 0.9025, 0.446], ["O", 0.4466, 0.7773, 0.7986], ["B", 0.4115, 0.1625, 0.6027], ["O", 0.4717, 0.9217, 0.6485], ["O", 0.3912, 0.7802, 0.4943], ["Ti", 0.1346, 0.6012, 0.9244], ["O", 0.9036, 0.7933, 0.891], ["B", 0.9598, 0.9957, 0.5923], ["B", 0.7619, 0.9084, 0.6056], ["O", 0.1467, 0.1094, 0.4316], ["O", 0.3151, 0.3244, 0.4384], ["O", 0.6622, 0.9071, 0.6763]]}, "definitions": "The barrier for holes is the channel's valence edge less the insulator's, and that for electrons is the insulator's conduction edge less the channel's. By our own rule, the glass's valence edge passes over one filled level for every 20 anions, which in oxides usually puts it 0.2 to 0.7 eV under the highest, and with nitrogen can put it further. Its conduction edge passes over up to as many empty levels that are spread over fewer than ten atoms.", "run_times": ["r²SCAN and HSE06 on the channel's crystal in our DFT code (8 atoms): 46 s on 16 vCPUs (Intel Xeon).", "melt, quench and vibrations of the glass with PET-MAD, 6 runs (116 atoms): 2,432 to 7,744 s each on 4 vCPUs (AMD EPYC).", "r²SCAN relaxation of the glass in our DFT code, 6 runs (116 atoms): 230 to 611 s each on 16 vCPUs (AMD EPYC, Intel Xeon).", "levels of the glass in our DFT code, once with HSE06 and twice with dielectric-dependent PBE0, 6 runs (116 atoms): 297 to 753 s each on 16 vCPUs (AMD EPYC, Intel Xeon).", "melt and quench of the insulator on the channel with PET-MAD, 10 runs (254 atoms): 1,194 to 2,046 s each on 16 vCPUs (AMD EPYC, Intel Xeon).", "r²SCAN relaxation of the stack in our DFT code, 10 runs (254 atoms): 349 to 674 s each on 16 vCPUs (AMD EPYC, Intel Xeon)."]}